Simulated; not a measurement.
{"formula": "La2Rh3PdIn2", "space_group": "P3m1", "property": "orbital make-up of the electronic states", "method": {"name": "r²SCAN, with Löwdin's projections of the states", "program": "our DFT code", "known_error": "In our tests on 61 crystals, our DFT code and VASP agreed within 0.05 eV on a centre and 1 point on a share nine times in ten, but another choice of orbitals often changes a share by 10 to 60% of itself, and typically moves a centre by 0.1 eV, or by 0.3 for an early metal's d and 0.7 for a metal's p."}, "notes": ["Our DFT code projects the states on free atoms' orbitals, made orthogonal by Löwdin's method, and our own script averages over energy, so counts and shares are approximate.", "A shell's centre is the mean energy of the middle 80% of its filled states, over all its element's atoms, and its marks are the means around their 10% and 90% points. Its count includes its share of the bonds, so a formally empty shell has one too.", "Energies are from the Fermi level, and states are counted down to −12 eV, or −17 for La 5d, In 5s and In 5p. A shell may have gaps between its marks, so its centre is a mean and needn't be a level. Weight in a distant band can pull a mark far out, and the centre too.", "Densities of states are of both spins, and are converged to about 5%, except beside narrow peaks and in dips. Those at the Fermi level are averaged over about 0.1 eV, so beside a steep edge they take in its tail.", "The rest of the states lies in shells that aren't named, such as most elements' outer s, or in no orbital, as between the atoms. Most metals' empty p shells aren't projected on, so their neighbours' counts and shares take in part of that weight.", "The d shell of La is wide enough to take in part of the neighbours' states, so its weight in the filled states and at the Fermi level can be too high.", "The f shell of La is empty in the free atom, so its count is mixed in from other states, and its weight in the filled states and at the Fermi level depends much on the projection.", "These states are calculated without spin–orbit coupling, which would split In 5p."], "structure": {"cell": {"a": 4.58, "c": 9.372}, "sites": [["La", "1a", 0, 0, 0], ["La", "1b", "1/3", "2/3", 0.4865], ["Rh", "1a", 0, 0, 0.3164], ["Rh", "1a", 0, 0, 0.6716], ["Rh", "1b", "1/3", "2/3", 0.1664], ["Pd", "1b", "1/3", "2/3", 0.819], ["In", "1c", "2/3", "1/3", 0.2414], ["In", "1c", "2/3", "1/3", 0.7349]], "relaxed_in": "r²SCAN", "starting_structure": "a calculated one from the Open Quantum Materials Database"}, "values": {"filled_shells": {"La 5d": {"electrons_per_atom": 2.0, "centre_eV": -2.36, "lower_mark_eV": -5.3, "upper_mark_eV": -0.3}, "La 4f": {"electrons_per_atom": 0.2, "centre_eV": -1.75, "lower_mark_eV": -3.5, "upper_mark_eV": -0.5}, "Rh 4d": {"electrons_per_atom": 8.4, "centre_eV": -1.92, "lower_mark_eV": -3.4, "upper_mark_eV": -0.8}, "Pd 4d": {"electrons_per_atom": 9.3, "centre_eV": -3.05, "lower_mark_eV": -4.0, "upper_mark_eV": -1.6}, "In 5s": {"electrons_per_atom": 1.2, "centre_eV": -6.03, "lower_mark_eV": -7.0, "upper_mark_eV": -1.7}, "In 5p": {"electrons_per_atom": 1.9, "centre_eV": -2.74, "lower_mark_eV": -6.0, "upper_mark_eV": -0.5}}, "states_at_the_fermi_level_per_eV_per_atom": 0.55, "mean_states_per_eV_per_atom_in_ranges_from_the_fermi_level": {"−1.5 to 0 eV": 1.17, "−0.3 to 0 eV": 0.58, "0 to 0.3 eV": 0.55, "0 to 1.5 eV": 0.57}, "shares_at_the_fermi_level_percent": {"La 5d": 31, "Rh 4d": 28, "In 5p": 20, "Pd 4d": 3, "In 5s": 2, "La 4f": 2, "the rest": 13}, "states_at_the_fermi_level_per_eV_per_atom_of_its_element": {"La 5d": 0.68, "La 4f": 0.044, "Rh 4d": 0.42, "Pd 4d": 0.13, "In 5s": 0.052, "In 5p": 0.44}}, "ground_state": {"method": "r²SCAN", "program": "our DFT code", "energy_above_hull_meV_per_atom": 58, "magnetic_order": "none"}, "notes_on_the_results": {"notes": ["Within 1.5 eV of the Fermi level the density of states, per eV and atom and averaged over about 0.1 eV, is highest (2.25) at −1.25 eV. It stays above half of that from −2.83 to −0.83 eV, which reaches beyond those 1.5 eV. Within 1.5 eV of the Fermi level it is lowest (0.46) at +0.40 eV."]}, "run_times": {"this_property": ["Our DFT code, r²SCAN single point with density of states (8 atoms, 324 k-points, 2,023-point k-mesh for the density of states): 29 s on 16 vCPUs (AMD EPYC)."]}}